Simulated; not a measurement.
{"formula": "RbAgPuCl5", "space_group": "C2/c", "property": "refractive index and optical absorption", "method": {"name": "r²SCAN+rVV10 by independent particles, moved to HSE06's gap, without excitons, local fields, phonons or spin–orbit coupling", "program": "dft", "known_error": "We have no test on magnets, and in our tests on 54 other crystals with direct gaps over 1.2 eV, it missed the refractive index measured below the gap by 3% on average."}, "notes": ["Spin–orbit coupling, which is left out, splits a partly filled f shell, and may change the gap and this spectrum markedly.", "The onsets share the error of HSE06's gap. We have no test on such magnets, and in our tests on four magnetic dioxides of actinides HSE06 missed the measured gap by 0.3 eV on average.", "Coordinates of k are in the reciprocal axes of the conventional cell.", "The remaining notes are on the crystal's structure and ground state.", "A partly filled 5f shell has several states in r²SCAN, and a calculation can end in one that is up to 0.1 eV per atom above the lowest, with another gap and another ranking of the magnetic orders.", "r²SCAN puts the filled 5f levels of plutonium too high and the empty ones too low, so the real gap may be much wider than r²SCAN's, as it was by 1.5 to 2 eV in our tests of three dioxides.", "With spin–orbit coupling a gap in r²SCAN+rVV10 is usually too narrow, so it needn't be nearer the real one than the gap without.", "r²SCAN+rVV10 can choose the wrong magnetic order, or give one to a crystal that really has none."], "caution": "Some of these results are doubtful; see the notes after them.", "values": {"refractive_index_at_long_wavelengths": 1.68, "electronic_permittivity": 2.84, "refractive_index_at_589_nm": 1.71, "refractive_index_at_589_nm_by_polarisation": {"at 18° from a": 1.7, "at 37° from c": 1.71, "along b": 1.72}, "birefringence_at_long_wavelengths": 0.021, "birefringence_at_589_nm": 0.022, "abbe_number": 40, "onset_of_direct_absorption_at_1_per_μm_eV": 3.54, "onset_above_band_gap_eV": 0.04, "onset_of_direct_absorption_at_10_per_μm_eV": 5.9, "direct_absorption_at_589_nm_per_μm": 0, "efficiency_of_an_ideal_solar_cell_0.5_μm_thick_by_direct_absorption_percent": 0.8}, "structure": {"cell": {"a": 8.584, "b": 12.226, "c": 9.902, "beta": 108.27}, "sites": [["Rb", "4e", 0, 0.3604, 0.25], ["Ag", "4e", 0, 0.6727, 0.25], ["Pu", "4a", 0, 0, 0], ["Cl", "4e", 0, 0.0949, 0.25], ["Cl", "8f", 0.1194, 0.1976, 0.6036], ["Cl", "8f", 0.1862, 0.4354, 0.9636]], "relaxed_in": "r²SCAN+rVV10", "starting_structure": "a calculated one from the Alexandria database"}, "ground_state": {"method": "r²SCAN+rVV10", "program": "dft", "energy_above_hull_meV_per_atom": 76, "magnetic_order": "ferromagnetic", "kind_of_order_is_decided_in_this_method": false}, "notes_on_the_results": {"notes": ["Every transition is moved up by 2.45 eV, which makes the least direct gap 3.50 eV, as in HSE06. That is also its band gap.", "The transition across r²SCAN+rVV10's least direct gap, at the zone-boundary point k = (0.5, 0.5, 0), is forbidden or nearly so: its Kane energy 2|p|²/m is under 0.01 eV. No transition at that point up to 3.0 eV higher has a mean Kane energy of 1 eV.", "Some polarisation reaches 1 per μm at 3.51 eV, and at 3.80 eV all of them do, a spread of 0.29 eV. The first polarisation lies at 6° from c and the last nearly perpendicular to the bc plane, 90° apart. In between, the strongest absorption falls back to 0.55 per μm, at 3.72 eV.", "Up to 11 eV, the mean ε₂, smoothed by 0.1 eV, has peaks of 0.19 at 3.9 eV, 0.19 at 4.3 eV, 1.3 at 6.8 eV and 3.3 at 10.1 eV.", "The shift exceeds the gap that it corrects, so the strength of the absorption near the edge is uncertain. Where that absorption is strong, the index is uncertain too, even at long wavelengths. In a magnet one shift for all transitions is crude, and those within an ion's own shell, which colour many such crystals, are missing. With Pu, spin–orbit coupling could lower the edge by anything from almost nothing to about 1.2 eV, and no value from this spectrum is corrected for that. If p, d or f levels of Pu form a band edge, spin–orbit coupling mixes them, which can brighten a weak or forbidden transition, though not one that parity forbids, and can shrink the spread between polarisations. r²SCAN+rVV10 misplaces the f levels of Pu, so the transitions from or to them are unreliable.", "The remaining notes are on the crystal's structure and ground state.", "The ground state's moments on plutonium are the spins alone, without the orbital moments that spin–orbit coupling brings. The real moments on plutonium, and their order, may be quite different, or they may vanish.", "The magnetic order is undecided, since the lowest states are too close to rank with confidence."]}, "run_times": {"this_property": ["HSE06 single point with band energies, 2 runs (16 atoms, 18 k-points, bands at 6 k-points, spin-polarised): 11 to 13 min each on 16 vCPUs (Intel Xeon).", "PBEsol+U single point, 2 runs (16 atoms, 9 k-points, spin-polarised): 26 to 38 s each on 4 vCPUs (Intel Xeon).", "PBEsol+U search for the lowest filling of the orbitals (16 atoms, 9 k-points, spin-polarised, light settings): 1.7 min on 4 vCPUs (Intel Xeon).", "r²SCAN+rVV10 single point with independent-particle optics, 2 runs (16 atoms, 96 k-points, spin-polarised): 5.1 min (1 k-point for the optics, 50 empty bands) and 24 min (110 empty bands, k·p interpolation between the k-points) on 16 vCPUs (Intel Xeon).", "Together these used 14 vCPU-hours."]}}